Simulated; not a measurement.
{"step": "CH2CN* → CH2* + CN*", "face": "IrSi(011)", "about": "Part of a network of reactions for the thermal atomic layer deposition of IrSi on itself. The slab was cut from the crystal at rev-vdW-DF2's lattice (a = 5.556, b = 3.295, c = 6.265 Å), and is 7.4 Å thick, with its lowest 50% of atoms held and Si outermost. In rev-vdW-DF2 it had the lowest surface energy, by only 1 to 3%, of 38 endings of 9 low-index faces that aren't polar, each in its smallest cell, at chemical potentials midway between those of the film's equilibria with its two neighbouring solids. In rev-vdW-DF2's tests of this slab with Cl, CO and an adatom, a finer k-mesh than the energies' moved an energy of adsorption by up to 0.03 eV (1.6%), and more held layers by 0.07 eV (4.1%), where the percentages are of those energies' mean size.", "method": "Plane-wave PAW DFT in our DFT code. rev-vdW-DF2 made the structures and vibrations, from starts that learned potentials proposed, and r²SCAN+rVV10, optB88-vdW and RPBE are single points on those structures. optB88-vdW is close kin to rev-vdW-DF2, so their agreement shows little, and RPBE has no dispersion, so it binds large fragments too weakly. A star marks what is adsorbed. Each fragment is alone in its cell on a clean face, where a film that grows is crowded and rough. Energies are electronic, with no zero-point energy unless they say so. The slab is Ir48Si48, with its lowest 48 atoms held, in a cell of 1.57 nm² by 22.5 Å, with a dipole correction. Its k-mesh is 2×2 shifted for structures and 2×2 shifted for energies, which are extrapolated from a Gaussian smearing of 0.2 eV. Each energy had a search for lower electronic states. rev-vdW-DF2's also tested for a magnet, and the other methods have spin only where it found one. Wavenumbers are with the slab held still, so by the reduced mass the stretch of a bond to one of its atoms is too low, by up to about half where that atom is much the lighter. Reactants and products are each at their lowest found, and apart, from runs that aren't among those timed here. Atoms count as bonded within 1.22 times the sum of their covalent radii plus 0.1 Å, and hollows of different stacking aren't told apart.", "search": "The learned potential PET-MAD began 18 scans and 40 guesses with the bonds half made, and refined the lowest, which it also tried at 24 other places. Another learned potential climbed from 32 copies of the lowest tops. A second search began from a low pose of CH2CN* that DFT had relaxed, and DFT also tried pulling that apart. DFT tried 3 of the lowest paths, and a lower one may exist. Moves between sites and conformers are taken to be faster than the step. One calculator jumped between all these structures, which is the likely cause of any warning on its trajectory's energy.", "known_errors": ["Against 15 barriers of small molecules on Ru, Rh, Ir and NiAl, derived from measurements (three are those of functionals that match molecular beams, one of them RPBE), the mean absolute error was 0.41 eV (46% of the mean size) in rev-vdW-DF2, 0.50 (55%) in r²SCAN+rVV10, 0.35 (39%) in optB88-vdW and 0.16 (18%) in RPBE. On average rev-vdW-DF2 put the 7 from the gas 0.56 eV (77%) too low, the 5 splittings on the surface 0.29 eV (31%) too low and the 3 recombinations 0.28 eV (22%) too high. In rev-vdW-DF2, 29 differences between them of over 0.2 eV (0.87 on average) were 58% off, and 86% had the right sign. So rev-vdW-DF2 missed our pass mark (0.2 eV and 25%, with differences under 50% off and 85% right in sign). RPBE met it. Trends between faces are barely tested. No measured case had a halogen, a precursor or a large ligand, or was on Mo or a silicide.", "A random 162 steps were searched again on PET-MAD alone, about three times as hard and from another seed. In rev-vdW-DF2 its top was over 0.1 eV lower (about 14% of a typical barrier) in 24, and that much higher in 11. Only 10 of the lower ones were converged saddles that lead to the products, and those were at most 0.5 eV lower.", "As a test of the program alone, VASP made r²SCAN+rVV10 single points on the same structures for 1099 steps of smaller fragments without spin. Its barriers differed from our DFT code's by a mean 0.004 eV (0.6% of their mean size), and by at most 0.03."], "outcome": "The top is a saddle that was converged on DFT's forces, with a negative curvature along its mode. DFT relaxations from its two sides gave the structures before and after it. Those could stop at 0.05 eV/Å, so either may be a shelf and no true minimum.", "top_above_the_reactants_eV": {"rev-vdW-DF2": 1.43, "r²SCAN+rVV10": 1.59, "optB88-vdW": 1.47, "RPBE": 1.66, "range": "0.23 eV, 15% of their mean size (0.16 eV without RPBE)"}, "reaction_energy_eV": {"rev-vdW-DF2": 0.51, "r²SCAN+rVV10": 0.5, "optB88-vdW": 0.57, "RPBE": 0.71, "range": "0.21 eV, 37% of their mean size (0.07 eV without RPBE)", "signs": "agree"}, "rates": {"about": "By transition-state theory, at kT/h over the highest in free energy of the top and the two sides, with no tunnelling, diffusion or count of equivalent paths. Where two fragments meet, a constant is per site, and is to be multiplied by both coverages. The adsorbate's atoms vibrate harmonically on a rigid slab, with imaginary modes and those under 50 cm⁻¹ raised to that, which understates the entropy of what is loosely bound.", "°C": [200, 300, 400], "forward": {"rev-vdW-DF2_zero_point_change_to_the_top_eV": -0.06, "rev-vdW-DF2_prefactor_over_the_top_at_300_°C_per_s": "2.3e+12", "log10_rate_constant_per_s": {"rev-vdW-DF2": [-2.2, 0.3, 2.2], "r²SCAN+rVV10": [-3.9, -1.0, 1.0], "optB88-vdW": [-2.7, 0.0, 1.8], "RPBE": [-4.7, -1.7, 0.4], "range": [2.5, 2.0, 1.8], "range_without_RPBE": [1.7, 1.3, 1.2]}}, "backward": {"rev-vdW-DF2_zero_point_change_to_the_top_eV": -0.03, "rev-vdW-DF2_prefactor_over_the_top_at_300_°C_per_s": "6.6e+12", "log10_rate_constant_per_s": {"rev-vdW-DF2": [3.3, 5.0, 6.2], "r²SCAN+rVV10": [1.5, 3.5, 4.9], "optB88-vdW": [3.5, 5.1, 6.3], "RPBE": [3.0, 4.7, 6.0], "range": [2.0, 1.6, 1.4], "range_without_RPBE": [2.0, 1.6, 1.4]}}}, "in_rev-vdW-DF2": {"apart": {"CH2CN*": "C to 1 Si; N to 1 Si", "CH2*": "C to 1 Ir and 1 Si", "CN*": "C to 1 Ir; N to 1 Si"}, "along_the_path": {"before": {"eV_against_the_top_on_the_structures_mesh": -0.45, "parting_C1–C4_Å": 1.42, "bonded": "C to 1 Ir; C to 2 Ir; N to 1 Si"}, "top": {"eV_against_the_top_on_the_structures_mesh": 0.0, "parting_C1–C4_Å": 1.86, "bonded": "C to 1 Ir and 1 Si; C to 1 Ir; N to 1 Si"}, "after": {"eV_against_the_top_on_the_structures_mesh": -0.77, "parting_C1–C4_Å": 2.81, "bonded": "C to 1 Ir and 1 Si; C to 1 Ir; N to 1 Si"}}, "at_the_top": {"bonds_to_the_slab_Å": {"C1–Si(s)": [2.0], "C1–Ir(s)": [2.25], "C4–Ir(s)": [1.95], "N5–Si(s)": [1.91]}, "own_bonds_Å": {"C1–H2": 1.1, "C1–H3": 1.09, "C1–C4": 1.86, "C4–N5": 1.25}, "bader_charge_e": -1.3, "bader_charges_e": {"C1": -0.64, "H2": 0.09, "H3": 0.07, "C4": 0.6, "N5": -1.42}, "work_function_eV": {"clean": 4.95, "with_it": 4.8}, "d_band_centre_of_the_bonded_atoms_when_clean_eV": -2.13, "largest_move_of_a_slab_atom_Å": 0.22, "wavenumbers_cm-1": "379i 165 224 309 338 405 482 586 730 926 966 1314 1562 2965 3091", "structure_Å": "C1 0.00 0.00 1.49; H2 -0.26 1.05 1.66; H3 0.17 -0.59 2.39; C4 -1.73 -0.47 1.00; N5 -2.86 -0.10 1.35; Ir(s) -0.53 -1.08 -0.42; Si(s) 1.54 0.12 0.21; Si(s) -4.33 -0.32 0.16"}}, "run_times": ["a search for a fragment's poses with the learned potential PET-MAD (101 atoms): 951 s on 16 vCPUs (Intel Xeon).", "a search for a step's saddles with the learned potential PET-MAD, 2 runs (101 atoms): 436 to 1,425 s each on 16 vCPUs (AMD EPYC).", "rev-vdW-DF2 search for a saddle and its ends in our DFT code, with the learned potential PET-MAD choosing the steps, 4 runs (101 atoms): 596 to 1,798 s each on 16 vCPUs (AMD EPYC, Intel Xeon).", "rev-vdW-DF2 relaxation of a slab in our DFT code (96 atoms): 55 s on 16 vCPUs (AMD EPYC).", "rev-vdW-DF2 single point on a slab in our DFT code, with a search for lower electronic states, 3 runs (96 to 101 atoms): 24 to 429 s each on 16 vCPUs (AMD EPYC, Intel Xeon).", "r²SCAN+rVV10 single point on a slab in our DFT code, with a search for lower electronic states, 2 runs (96 to 101 atoms): 126 to 223 s each on 16 vCPUs (AMD EPYC, Intel Xeon).", "optB88-vdW single point on a slab in our DFT code, with a search for lower electronic states, 2 runs (96 to 101 atoms): 24 to 53 s each on 16 vCPUs (AMD EPYC, Intel Xeon).", "RPBE single point on a slab in our DFT code, with a search for lower electronic states, 2 runs (96 to 101 atoms): 22 to 35 s each on 16 vCPUs (AMD EPYC).", "searches for saddles and their ends with a learned potential, and not DFT (101 atoms): 15 s on one shared H100.", "rev-vdW-DF2 force constants of an adsorbate by finite differences in our DFT code (101 atoms): 898 s on 16 vCPUs (AMD EPYC)."]}